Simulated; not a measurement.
{"formula": "Sr4MnTi3O12", "space_group": "Im-3m", "property": "relaxed structure and formation energy", "method": {"name": "r²SCAN+U (U = 1.7 eV on Mn and 1.4 eV on Ti)", "program": "dft", "known_error": "On oxides and halides with a U in our tests, it missed measured formation enthalpies by 0.03 eV per atom and volumes by 1% on average. Its competing phases and elements may have used any of our builds. Put on one zero, their energies agreed within 0.13 meV per atom in nine of ten, but about one magnetic run in fifty ended in another state."}, "notes": ["A learned potential took the relaxation's first steps, and DFT finished it. No distortion of lower symmetry was looked for, except any that an order of spins or orbitals brings, so the crystal may be unstable against one.", "The hull is built from a list of measured and predicted phases of these elements, in the same method. Most of those were relaxed by a learned potential and then loosely by DFT, which in a few left the potential's cell as it was.", "The energies of the metals with a U, and of O₂, F₂ and Cl₂, each have a shift that is fitted to measured formation enthalpies.", "A label such as O1 counts that element's sites, in the structure's order.", "The formation energy is relative to fcc Sr (ferromagnetic in r²SCAN, unlike the real metal; the moments lower that metal by about 8 meV per Sr atom), Mn's fitted energy, Ti's fitted energy and O₂'s fitted energy.", "Our list of phases has no other structure of this formula, so none was compared.", "In our tests on oxides, the gap in r²SCAN with a U missed measured ones by 0.5 eV on average, and was about as often too wide as too narrow.", "r²SCAN+U can choose the wrong magnetic order, or give one to a crystal that really has none."], "structure": {"cell": {"a": 7.763}, "sites": [["Sr", "8c", 0.25, 0.25, 0.25], ["Mn", "2a", 0, 0, 0], ["Ti", "6b", 0, 0.5, 0.5], ["O", "12d", 0.25, 0, 0.5], ["O", "12e", 0.2462, 0, 0]], "relaxed_in": "r²SCAN+U (U = 1.7 eV on Mn and 1.4 eV on Ti)", "before_relaxation": {"source": "a calculated one from the Alexandria database", "space_group": "Im-3m", "cell": {"a": 7.841}, "sites": [["Sr", "8c", 0.25, 0.25, 0.25], ["Mn", "2a", 0, 0, 0], ["Ti", "6b", 0, 0.5, 0.5], ["O", "12d", 0.25, 0, 0.5], ["O", "12e", 0.2473, 0, 0]]}}, "values": {"formation_energy_eV_per_atom": -3.232, "energy_above_hull_meV_per_atom": 3, "band_gap_eV": 1.95, "density_g_per_cm3": 5.26, "volume_Å3_per_atom": 11.69, "magnetic_order": "antiferromagnetic", "kind_of_order_is_decided_in_this_method": true, "net_moment_μB_per_formula_unit": 0.0, "dimensions_of_bonding": 3, "is_polar": false, "nearest_neighbours_Å": {"Mn–O": 1.91, "Ti–O": 1.94, "Sr–O": 2.74}, "neighbours": {"Sr": "12 O at 2.74 Å [SrO₁₂ cuboctahedron]", "Mn": "6 O at 1.91 Å [MnO₆ octahedron]", "Ti": "6 O (4 at 1.94 and 2 at 1.97 Å) [TiO₆ octahedron]", "O1": "2 Ti at 1.94 Å (180° apart) and 4 Sr at 2.74 Å", "O2": "1 Mn at 1.91 Å, 1 Ti at 1.97 Å (Mn–O–Ti 180°) and 4 Sr at 2.74 Å"}, "shortest_distances_of_other_pairs_Å": {"Sr–Mn": 3.36, "Sr–Ti": 3.36, "Sr–Sr": 3.88, "Mn–Ti": 3.88, "Ti–Ti": 3.88}, "lowest_mixture_of_other_formulas": [{"formula": "Sr3MnTi2O9", "space_group": "P-3m1", "share_of_atoms": 0.75, "formation_energy_eV_per_atom": -3.16, "structure_is_from": "Alexandria"}, {"formula": "SrTiO3", "space_group": "I4/mcm", "share_of_atoms": 0.25, "formation_energy_eV_per_atom": -3.459, "structure_is_from": "the Materials Project"}], "energy_above_that_mixture_meV_per_atom": 3}, "notes_on_the_results": {"notes": ["Through its 12 O, Sr shares faces with 6 Sr, 2 Mn and 6 Ti, and corners with 12 Sr. Through its 6 O, Mn shares faces with 8 Sr, and corners with 6 Ti. Through its 6 O, Ti shares faces with 8 Sr, and corners with 2 Mn and 4 Ti (Ti–O–Ti 180°).", "The relaxed crystal is itself among the listed phases, one from Alexandria.", "Occupations of the d shells' natural orbitals, out of 1 for each spin, with U = 1.7 eV on Mn and 1.4 eV on Ti: Mn, majority 0.99 × 3, 0.47 × 2 and minority 0.32 × 2, 0.14 × 3; Ti, 0.29, 0.28, 0.19 × 2, 0.18 in both spins.", "Whether the band gap is direct is left open, since the calculated cell, of 40 atoms, is nearly 8 copies of a smaller one, whose bands it folds together."]}, "run_times": {"relaxation_and_ground_state": ["The learned potential PET-OMat, first guess at the structure, which DFT may not use (20 atoms): 6 s on 4 vCPUs (Intel Xeon).", "r²SCAN+U single point, 2 runs (20 atoms, spin-polarised): 16 s (4×4×4 k-mesh) and 20 s (6×6×6 k-mesh) on 4 vCPUs.", "r²SCAN+U relaxation (20 atoms, 4×4×4 k-mesh, spin-polarised, 4 steps): 15 s on 4 vCPUs (AMD EPYC 9R45).", "r²SCAN+U single point (20 atoms, 4×4×4 k-mesh, light settings): 10 s on 4 vCPUs (AMD EPYC).", "r²SCAN+U single point, 3 runs (spin-polarised, light settings): from 13 s (20 atoms, 54 k-points) to 25 s (40 atoms, 3×3×3 k-mesh) on 4 vCPUs (AMD EPYC), summing to 52 s.", "r²SCAN+U single point, 2 runs (40 atoms, spin-polarised): 20 s (32 k-points, light settings) and 41 s (108 k-points) on 16 vCPUs (AMD EPYC).", "r²SCAN+U single point with band energies (40 atoms, 108 k-points, bands at 45 k-points, spin-polarised): 71 s on 16 vCPUs (AMD EPYC).", "r²SCAN+U single point with band energies (40 atoms, 108 k-points, bands at 5 k-points, spin-polarised): 2.4 min on 4 vCPUs (Intel Xeon Platinum 8488C).", "Together these used 53 vCPU-minutes."]}}